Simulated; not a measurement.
{"property": "capture of carriers at a defect's level", "host": "wurtzite GaN", "formula": "GaN", "space_group": "P6_3mc", "defect": "Li on a site of Ga", "symbol": "Li_Ga", "level": "(-1/-2)", "series": ["Capture at the levels of Li_Ga in wurtzite GaN", "Capture at the (-1/-2) level of Li_Ga in wurtzite GaN, alone and with a neighbouring defect", "Capture at the (-1/-2) level of defects on a site of Ga in wurtzite GaN", "Capture at the (-1/-2) level of Li on a cation's site, in several hosts"], "method": "Every value is calculated by DFT, and not measured, in our plane-wave PAW DFT code. Each is under its method's name: the screened hybrid HSE06; DD-r²SCAN, which is r²SCAN with a share of 1/ε∞ = 0.184 of unscreened exact exchange; the middle-range hybrid HISS; or plain r²SCAN, whose gap is too narrow. The cell has 156 sites, on r²SCAN's lattice, with one mean-value k-point and smooth cutoffs centred on 480 eV (HSE06 and HISS) and 510 eV (DD-r²SCAN and r²SCAN). Each charge's start came from a search of many sites, shapes and spins in r²SCAN and HSE06, on an earlier build. HSE06 relaxed those starts. To find two states that a downhill path joins, one charge's structure is then given the other charge and relaxed. Each method relaxed both states at those spins, and followed each along the line through the minima, with closed shells kept unpolarised. Lower electronic states were searched for at both minima's structures, and not at the other points. The points take a looser SCF tolerance than the default, which moved a test's energy by under 0.2 meV. Where the carrier leaves its orbital on the defect, the difference of the two curves is extended as a straight line. Levels have Kumagai and Oba's correction (Phys. Rev. B 89, 195205), and count from that method's own band edges. The ions beyond the cell are added, as a second vibration that a point charge displaces, to the relaxation energies, Huang–Rhys factors, light, barriers and cross-sections. Cross-sections follow Alkauskas, Yan and Van de Walle (Phys. Rev. B 90, 075202), on each method's anharmonic curves. All take HSE06's electron–phonon coupling with the bands within 26 meV of the edge, uncorrected for the cell's charge, and a point charge's Sommerfeld factor at HSE06's harmonic mean mass. That analysis is by our own code. There is no spin–orbit coupling, dispersion term, vibrational entropy or narrowing of the gap by vibrations.", "lab_check": {"result": "This kind missed most of the marks that were set before it was compared with measurements. Only its levels passed. The figures are HSE06's, mostly for Si, Ge and GaN, and no gate oxide or silicon nitride was checked.", "levels": "Passed in HSE06 and DD-r²SCAN, and missed in the other two. 55 of 57 were found, and missed by 0.13 eV on average (10% of the gap), and by up to 0.67. DD-r²SCAN's missed by 0.13, HISS's by 0.18 and r²SCAN's by 0.28. Differences within a host missed by 0.14 eV, which is 90% of their mean size, though those over 0.2 eV had the right sign in 93% of pairs. The only three in oxides (Ga₂O₃ and ZnO) were all about 0.4 eV too shallow (34 to 71% of their depth). HSE06's gaps of GaN and AlN are 8% too narrow, and the other hybrids' 5 to 16% too wide. Oxides' gaps may be further off.", "relaxation_energies": "Missed. 20 were too large by 0.17 eV on average (53% of the measured mean), as an offset and not a factor, and the other hybrids' were larger still. In GaN about 0.07 eV of that comes from how the measured ones are defined. Changes within a host were good to 28%, and those over 0.1 eV had the right sign in 96% of pairs. Ten phonon energies were 37% too low, largely as they leave out the ions beyond the cell.", "light": "Missed. All 16 energies were too low, by 0.45 eV on average (17%; DD-r²SCAN's missed by 12% and HISS's by 11%) and by up to 1.3 in ZnO, though changes over 0.2 eV within a host all had the right sign. Ten widths in GaN were within 11% on average, but their order was unreliable.", "cross_sections": "Missed badly. 30 of 44 got a value. The 16 that release under three times their relaxation energy were off by a median factor of 10, and by up to 10⁵. The other 14 were off by a median factor of about 6,000, and by up to 10¹⁰ or more, nearly all too low, as were all 7 at attractive centres.", "barriers": "Missed. The cross-sections' own had a value for only 11, which missed by 0.02 eV on average, or as much as their size. Of the 16 classical barriers on the curves, 8 were under 0.1 eV, and the rest were 0.12 to 2.3 eV. So a high barrier or a small cross-section here doesn't show that the real capture is slow."}, "known_error": "A random sample, of 69 levels of 25 defects, was repeated in HSE06 in a cell about twice as large, at one k-point. In gaps over 2 eV the levels moved by 0.3% of the gap on average, the relaxation energies by 1.5% of their mean and the barriers by 5% of theirs. In narrower gaps those were 1.3%, 7% and 27%, the last mostly in a few cases. Cross-sections typically moved under twofold, but at worst by over 10⁵ (in Ge). By the later, fuller set of those repeats, about one in nine distances between the minima, and one in seven Huang–Rhys factors, moved by 10% or more. Searching 26 crossings in all coordinates changed their barriers by about 20% of their mean, and lowered 5 by over 0.1 eV. In a small cell, VASP's HSE06 repeated 172 sums of the two relaxation energies to 0.3% of their mean in the wider gaps, and to 0.5% in the narrower. In one more it ended in another electronic state, and was 55% higher. A barrier that rests on an extended curve is rough. Searching 61 defects again, with three times the random moves, found a lower state at 7 of their 183 stable charges (4%).", "definitions": "Q is the mass-weighted distance along the straight line from the higher charge's minimum (x = 0) to the lower's (x = 1). A charge's relaxation energy is its energy at the other's structure above its own minimum. Its phonon energy is from the cell's curvature along Q about that minimum, and its Huang–Rhys factor counts the phonons in its relaxation. A barrier on the curves is the least classical energy at which the two states meet, with the carrier at its band's edge. Tunnelling or a crossing off the line can make a real activation energy far lower, and a repulsive centre's field adds to it. Marcus's is (released − λ)²/4λ, for the mean relaxation energy λ, where the two are within twofold. A capture is inverted if it releases more than the final charge's relaxation energy. Light's energies are vertical ones, between the level and that band's edge. They're given where they lie in the gap and both charges keep the carrier on the defect, and don't show that it glows. A width is at half height, for a Gaussian. It takes one vibration along the line for all those in the cell, and so is narrower than they would give wherever soft and stiff ones both take part. A cross-section is for direct capture by many phonons alone, into one final structure, and is the coefficient over √(3kT/m), with the density-of-states mass. It leaves out capture through excited or hydrogen-like states, other vibrations, Auger capture and light, so a real one can be far larger. The carrier is taken to be in its band, though many oxides trap holes by themselves. A host's atom between the sites, with an empty site beside it, has sometimes just swung aside by about 1 Å, with its bonds whole. A small v is a vacancy.", "notes_with_values_in_HSE06_unless_they_name_another_method": ["Some of these results are doubtful; see the notes after them."], "band_gap_eV": {"HSE06": 3.21, "DD-r²SCAN": 3.69, "HISS": 4.06, "r²SCAN": 2.36}, "level_above_valence_band_eV": {"HSE06": 1.17, "DD-r²SCAN": 1.45, "HISS": 1.59, "r²SCAN": 0.72}, "distance_between_the_minima_u½Å": {"HSE06": 1.8, "DD-r²SCAN": 1.84, "HISS": 1.93, "r²SCAN": 1.4}, "longest_move_of_an_atom_Å": {"HSE06": 0.24, "DD-r²SCAN": 0.25, "HISS": 0.28, "r²SCAN": 0.18}, "part_of_each_relaxation_energy_from_ions_beyond_the_cell_eV": 0.14, "states": [{"charge": -1, "net_spin_μB": 1, "structure_in_HSE06": "One Li lies on a 4-fold site of Ga, with 4 N at 1.96 to 2.45 Å.", "relaxation_is_a_rough_one_from_an_extended_curve_in": "r²SCAN", "relaxation_energy_eV": {"HSE06": 0.56, "DD-r²SCAN": 0.66, "HISS": 0.83, "r²SCAN": 0.29}, "phonon_energy_meV": {"HSE06": 36, "DD-r²SCAN": 37, "HISS": 39, "r²SCAN": 30}, "Huang_Rhys_factor": {"HSE06": 13.0, "DD-r²SCAN": 15.0, "HISS": 19.0, "r²SCAN": 6.4}}, {"charge": -2, "net_spin_μB": 0, "structure_in_HSE06": "One Li lies on a 4-fold site of Ga, with 4 N at 2.04 to 2.05 Å.", "relaxation_energy_eV": {"HSE06": 0.8, "DD-r²SCAN": 0.83, "HISS": 0.92, "r²SCAN": 0.56}, "phonon_energy_meV": {"HSE06": 45, "DD-r²SCAN": 45, "HISS": 45, "r²SCAN": 44}, "Huang_Rhys_factor": {"HSE06": 16.0, "DD-r²SCAN": 17.0, "HISS": 19.0, "r²SCAN": 11.0}}], "electron_capture": {"reaction": "Li_Ga(-1) + e⁻ → Li_Ga(-2)", "centre": "repulsive", "energy_released_eV": {"HSE06": 2.05, "DD-r²SCAN": 2.24, "HISS": 2.46, "r²SCAN": 1.65}, "Marcus's_barrier_eV": {"HSE06": 0.69, "DD-r²SCAN": 0.74, "HISS": 0.72, "r²SCAN": 0.89}, "emitted_light_eV": {"HSE06": 1.25, "DD-r²SCAN": 1.4, "HISS": 1.55, "r²SCAN": 1.09}, "its_width_at_0_K_eV": {"HSE06": 0.47, "DD-r²SCAN": 0.48, "HISS": 0.49, "r²SCAN": 0.44}, "absorbed_light_that_frees_the_carrier_eV": {"HSE06": 2.61, "DD-r²SCAN": 2.9, "HISS": 3.3}, "direct_multiphonon_cross_section_at_300_K_cm²": {"HSE06": 2.4e-23, "DD-r²SCAN": 2.7e-24, "HISS": "under 1e-24", "r²SCAN": 1.9e-22}, "in_HSE06": {"coupling_eV_per_u½Å": 0.0056, "coupling_taken_at": "Li_Ga(-1)", "Sommerfeld_factor_at_300_K": 0.034, "coefficient_at_300_K_cm³_per_s": 6.2e-16, "cross_section_cm²": {"150 K": 1.1e-24, "450 K": 2.6e-22}, "its_activation_energy_near_300_K_eV": 0.14}}, "hole_capture": {"reaction": "Li_Ga(-2) + h⁺ → Li_Ga(-1)", "centre": "attractive", "energy_released_eV": {"HSE06": 1.17, "DD-r²SCAN": 1.45, "HISS": 1.59, "r²SCAN": 0.72}, "barrier_rests_on_an_extended_curve_in": "HSE06, DD-r²SCAN, HISS and r²SCAN", "barrier_on_the_curves_eV": {"DD-r²SCAN": "0.2 to 0.5, by where the extension begins", "r²SCAN": "0.1 to 0.2, by where the extension begins"}, "Marcus's_barrier_eV": {"HSE06": 0.09, "DD-r²SCAN": 0.17, "HISS": 0.15, "r²SCAN": 0.05}, "emitted_light_eV": {"HSE06": 0.61, "DD-r²SCAN": 0.79, "HISS": 0.76}, "its_width_at_0_K_eV": {"HISS": 0.45}, "absorbed_light_that_frees_the_carrier_eV": {"HSE06": 1.96, "DD-r²SCAN": 2.29, "HISS": 2.51, "r²SCAN": 1.27}, "doubts_on_the_cross_section": "The coupling along the line is very weak, as it is where symmetry forbids it, so other vibrations, or a band just past the edge, may carry the capture. An attractive centre often captures much faster through its hydrogen-like states.", "direct_multiphonon_cross_section_at_300_K_cm²": {"HSE06": 3e-17, "HISS": 6.8e-18}, "its_range_among_the_hybrids_in_decades": 0.6, "in_HSE06": {"coupling_eV_per_u½Å": 0.0017, "coupling_taken_at": "Li_Ga(-1)", "Sommerfeld_factor_at_300_K": 23.0, "coefficient_at_300_K_cm³_per_s": 3.1e-10, "cross_section_cm²": {"150 K": 4e-17, "450 K": 3.3e-17}, "its_activation_energy_near_300_K_eV": 0.0}}, "agreement_between_methods": {"the_level_lies": {"in the gap's lower half": "HSE06, DD-r²SCAN, HISS and r²SCAN"}, "the_lower_barrier_on_the_curves_is": {"the hole's": "HSE06 and HISS"}, "the_electron's_capture_is": {"inverted": "HSE06, DD-r²SCAN, HISS and r²SCAN"}, "the_hole's_capture_is": {"inverted": "HSE06, DD-r²SCAN, HISS and r²SCAN"}, "range_of_λ_among_the_hybrids_as_percent_of_its_mean": 26}, "atoms_in_HSE06": {"orbital_that_takes_the_carrier": "By Löwdin's projections at x = 0.5 and one k-point, which can make like atoms differ, it has 62% on N4 (mostly p), and 6% on the half of the atoms that is furthest from the defect.", "bonds_and_near_distances_that_change_most_Å_from_-1_to_-2": ["N4–Li1 2.451 → 2.049", "N2–Li1 1.960 → 2.036", "N3–Li1 1.960 → 2.036", "N1–Li1 1.960 → 2.035", "N4–Ga2 1.939 → 1.878", "Ga1–N4 1.940 → 1.878"], "columns": "atom | place at x = 0, in Å from the defect's middle | move to x = 1, in Å | moments at x = 0 and 1, in μB | Bader charges likewise", "nearest_atoms": ["Li1 | 0.00 0.00 0.00 | 0.00 0.00 0.24 | 0.01 0.00 | 0.87 0.87", "N1 | -1.66 -0.96 -0.40 | -0.01 0.00 -0.02 | 0.02 0.00 | -1.74 -1.73", "N2 | 1.66 -0.96 -0.40 | 0.01 0.00 -0.02 | 0.02 0.00 | -1.74 -1.73", "N3 | 0.00 1.92 -0.40 | 0.00 0.01 -0.02 | 0.02 0.00 | -1.74 -1.73", "N4 | 0.00 0.00 2.45 | 0.00 0.00 -0.16 | 0.70 0.00 | -1.28 -1.73", "Ga1 | 1.65 -0.95 2.83 | -0.09 0.05 -0.02 | 0.02 0.00 | 1.69 1.68", "Ga2 | -1.65 -0.95 2.83 | 0.09 0.05 -0.02 | 0.02 0.00 | 1.69 1.68", "N5 | 1.60 -0.92 4.80 | 0.01 0.00 0.01 | 0.04 0.00 | -1.68 -1.70", "N6 | 0.00 1.84 4.80 | 0.00 0.01 0.01 | 0.04 0.00 | -1.68 -1.70", "N7 | -1.60 -0.92 4.80 | -0.01 0.00 0.01 | 0.04 0.00 | -1.68 -1.70"]}, "curves_in_HSE06": {"columns": "x | Q in u½Å | the cell's energy in eV above its own minimum, of Li_Ga(-1) | of Li_Ga(-2). Brackets mark a point that the curve leaves out, as one charge's electrons are changing their state there or before it, and a dash one that wasn't obtained.", "points": ["-2.27 | -4.08 | 2.594 | 5.611", "-1.65 | -2.97 | 1.395 | 3.893", "-1.08 | -1.94 | 0.598 | 2.515", "-0.53 | -0.95 | 0.144 | 1.435", "0.00 | 0.00 | 0.000 | 0.652", "0.25 | 0.45 | 0.032 | 0.379", "0.50 | 0.90 | 0.124 | 0.175", "0.75 | 1.35 | 0.268 | 0.045", "1.00 | 1.80 | (0.417) | 0.000", "1.44 | 2.59 | (0.561) | 0.166", "1.83 | 3.28 | (1.014) | 0.644", "2.17 | 3.90 | (1.802) | 1.458", "2.48 | 4.46 | (2.995) | 2.675"]}, "host_crystal": {"primitive_cell_Å": ["3.1839 0.0000 0.0000", "-1.5920 2.7574 0.0000", "0.0000 0.0000 5.1846"], "supercell_matrix": [[3, -1, 1], [-2, -3, 2], [1, -2, -2]], "nearest_image_Å": 12.6, "means_over_directions_in_r²SCAN": {"optical_permittivity": 5.43, "static_permittivity": 9.95, "mean_longitudinal_optical_phonon_meV": 91}, "masses_of_one_band_and_valley_in_HSE06": {"electron": {"density_of_states": 0.2, "harmonic_mean": 0.2}, "hole": {"density_of_states": 1.4, "harmonic_mean": 0.51}}}, "notes_on_the_results": {"notes_with_values_in_HSE06_unless_they_name_another_method": ["In HSE06 the carrier changes its orbital on the defect between the minima. The curves keep to one orbital, so barriers beyond that change are less sure.", "In DD-r²SCAN the range of the hole's barrier includes an extension from a point at which two orbitals seem to mix, which tends to be too high.", "In DD-r²SCAN the curves leave out one or more points at or between the minima, from where the energy or slope breaks from their trend, so barriers beyond that are less sure."]}, "run_times": ["HSE06 relaxation and search for lower electronic states in our DFT code, 3 runs (156 atoms): 21 to 24 s each on one H200.", "HSE06 in our DFT code: both charges' relaxations, the points of both curves, and the searches for lower electronic states (156 atoms): 182 s on one H200.", "HSE06 relaxation of the perfect supercell, and band edges in the primitive cell, in our DFT code (156 atoms): 19 s on one H200.", "HSE06 electron–phonon couplings with the band edges in our DFT code (156 atoms): 73 s on one H200.", "DD-r²SCAN in our DFT code: both charges' relaxations, the points of both curves, and the searches for lower electronic states (156 atoms): 260 s on one H200.", "DD-r²SCAN relaxation of the perfect supercell, and band edges in the primitive cell, in our DFT code (156 atoms): 17 s on one H200.", "HISS in our DFT code: both charges' relaxations, the points of both curves, and the searches for lower electronic states (156 atoms): 227 s on one H200.", "HISS relaxation of the perfect supercell, and band edges in the primitive cell, in our DFT code (156 atoms): 28 s on one H200.", "r²SCAN in our DFT code: both charges' relaxations, the points of both curves, and the searches for lower electronic states (156 atoms): 709 s on 32 vCPUs (AMD EPYC).", "r²SCAN relaxation of the perfect supercell, and band edges in the primitive cell, in our DFT code (156 atoms): 12 s on one H200."]}